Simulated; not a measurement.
{"formula": "HfTa4B6", "space_group": "Cmmm", "property": "Bader charges", "method": {"name": "r²SCAN, with Bader's analysis of the density", "program": "our DFT code", "known_error": "In our tests on over 100 crystals, our DFT code's and VASP's mean charges of an element differed by 0.01 e in the median, and by about 0.3 e at most, in perchlorates, where our DFT code's match a calculation with all the electrons."}, "notes": ["Sites are numbered by element in the order of the structure's list, and are given only where an element's atoms differ by 0.05 e or more.", "A Bader charge is not an oxidation state: in a salt it's usually smaller, and in an alloy it also counts how the atoms share the space.", "Our own script averages the atoms' charges, and gives any maximum of the density on a bond between two like atoms of a non-metal or metalloid to those atoms.", "Electrons between the atoms, as in an electride, count as an atom's unless the density has a maximum there.", "The values leave out spin–orbit coupling."], "structure": {"cell": {"a": 3.153, "b": 22.791, "c": 3.32}, "sites": [["Hf", "2a", 0, 0, 0], ["Ta", "4i", 0, 0.3845, 0], ["Ta", "4j", 0, 0.1947, 0.5], ["B", "4i", 0, 0.2728, 0], ["B", "4j", 0, 0.0832, 0.5], ["B", "4j", 0, 0.4596, 0.5]], "relaxed_in": "r²SCAN", "starting_structure": "a calculated one, made by putting other elements into a structure from the Materials Project or the Crystallography Open Database and relaxing it with the learned potential PET-OMat"}, "values": {"mean_charges_e": {"Hf": 1.72, "Ta": 1.15, "B": -1.05}, "charges_of_unlike_sites_e": {"B1": -1.15, "B2": -1.09, "B3": -0.92}, "mean_basin_volumes_Å3": {"Hf": 10.9, "Ta": 13.0, "B": 9.4}}, "ground_state": {"method": "r²SCAN", "program": "our DFT code", "energy_above_hull_meV_per_atom": 12, "magnetic_order": "none"}, "run_times": {"this_property": ["Our DFT code, r²SCAN single point with Bader charges (11 atoms, 880 k-points): 17 s on 16 vCPUs (AMD EPYC)."]}}